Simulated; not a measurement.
{"formula": "VFeCo4Ga2", "space_group": "R-3m", "property": "magnetic ground state among collinear orders", "method": {"name": "r²SCAN", "program": "dft", "known_error": "On metals of V to Ni other than oxides and halides in our tests, it told rightly whether a magnet has a net moment or is an antiferromagnet in 82 of 96, made strong magnets' net moments 14% too large on average, and gave moments to 13 of 22 that have no magnetic order. Its competing phases and elements may have used any of our builds. Put on one zero, their energies agreed within 0.13 meV per atom in nine of ten, but about one magnetic run in fifty ended in another state."}, "notes": ["The moments are spins alone, and a site's is that within a sphere whose radius is about 0.4 of its atom's shortest bond.", "A label such as Co1 counts that element's sites, in the structure's order.", "r²SCAN puts the magnetic metals Cr, Fe and Co too low in energy beside many of their compounds, so one that has been made can seem unstable, most of all where that element is among its competing phases.", "Plain r²SCAN's moments in the antiferromagnetic metals that we tested were about right where the measured ones are large, but 1 to 2 μB too high where those are about 2 μB or less. Plain r²SCAN also gives moments, small or large, to many metals that have no magnetic order."], "caution": "Some of these results are doubtful; see the notes after them.", "structure": {"cell": {"a": 4.047, "c": 19.727}, "sites": [["V", "3a", 0, 0, 0], ["Fe", "3b", 0, 0, 0.5], ["Co", "6c", 0, 0, 0.1242], ["Co", "6c", 0, 0, 0.3727], ["Ga", "6c", 0, 0, 0.2496]], "relaxed_in": "r²SCAN", "starting_structure": "a calculated one from the Materials Project"}, "values": {"magnetic_order": "antiferromagnetic", "kind_of_order_is_decided_in_this_method": false, "net_moment_μB_per_formula_unit": 0.0, "site_moments_μB": {"Fe": [3.08, -3.08], "Co1": [1.51, -1.51], "Co2": [1.25, -1.25]}, "list_of_orders": [{"order": "parallel spins", "energy_meV_per_magnetic_atom": 0}, {"order": "the ground state's order (spins opposed in none of the Co1–Fe pairs at 2.47 Å, none of the Co2–Fe pairs at 2.47 Å and all of the Co2–Co2 pairs at 2.83 Å)", "energy_meV_per_magnetic_atom": 2.7}, {"order": "spins opposed in 1/6 of the Co1–Fe pairs at 2.47 Å, half of the Co2–Fe pairs at 2.47 Å and 1/3 of the Co2–Co2 pairs at 2.83 Å", "energy_meV_per_magnetic_atom": 94}, {"order": "spins opposed in all of the Co1–Fe pairs at 2.47 Å, all of the Co2–Fe pairs at 2.47 Å and all of the Co2–Co2 pairs at 2.83 Å (0.7 to 1.1 μB on Co)", "energy_meV_per_magnetic_atom": 291}]}, "ground_state": {"method": "r²SCAN", "program": "dft", "energy_above_hull_meV_per_atom": 7}, "notes_on_the_results": {"notes": ["By their coarse meshes of k-points, the list's energies can be several meV off.", "The magnetic order is undecided, since the lowest states are too close to rank with confidence. One of them has a net moment of 7.0 μB per formula unit, and the values are for another. Spins are parallel out to 2.51 Å, and opposed in all of the Co2–Co2 pairs at 2.81 Å and in none of the Co1–Co2 pairs at 2.87 Å.", "This is the lowest state found from 24 collinear starts. The list's distances and energies, per Fe or Co atom, are from rougher runs with fewer k-points, on the structure relaxed from parallel spins. With the two compared states relaxed and with the full k-points, this state lies 0.8 meV per Fe or Co atom below parallel spins. The list leaves out further states, from +115 up."]}}